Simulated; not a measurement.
{"formula": "Ge2Ta2O7", "space_group": "Cmc2_1", "property": "band gap under pressure", "method": {"name": "r²SCAN, from cells of slightly less and more volume with the shape and atoms relaxed, at 0 K", "program": "dft", "known_error": "In our tests of r²SCAN on nine mostly stiff crystals without moments, the gap's dE/d ln V was on average 1.0 eV from the measured one and its dE/dP 7 meV per GPa, though a soft crystal's error per GPa can be many times that."}, "notes": ["The slopes leave out spin–orbit coupling, which can change them.", "The remaining notes are on the crystal's structure and ground state.", "The gap in r²SCAN is typically 20 to 30% too narrow, by our tests."], "caution": "Some of these results are doubtful; see the notes after them.", "values": {"gap_slope_with_pressure_meV_per_GPa": -35.3, "gap_slope_with_log_volume_eV": 3.11, "least_direct_gap_slope_with_log_volume_eV": 0.95, "hydrostatic_bulk_modulus_GPa": 87.9}, "structure": {"cell": {"a": 3.907, "b": 26.117, "c": 5.691}, "sites": [["Ge", "4a", 0, 0.0672, 0], ["Ge", "4a", 0, 0.2116, 0.3516], ["Ta", "4a", 0, 0.3374, 0.4053], ["Ta", "4a", 0, 0.4449, 0.9353], ["O", "4a", 0, 0.0577, 0.3508], ["O", "4a", 0, 0.1495, 0.9347], ["O", "4a", 0, 0.2768, 0.2201], ["O", "4a", 0, 0.2981, 0.6849], ["O", "4a", 0, 0.3863, 0.1219], ["O", "4a", 0, 0.4059, 0.603], ["O", "4a", 0, 0.494, 0.1676]], "relaxed_in": "r²SCAN", "starting_structure": "a calculated one from the Alexandria database"}, "ground_state": {"method": "r²SCAN", "program": "dft", "energy_above_hull_meV_per_atom": 160, "band_gap_eV": 2.27, "band_gap_with_spin_orbit_eV": 2.25, "magnetic_order": "none"}, "notes_on_the_results": {"notes": ["With 2% less and more volume (steps of 0.02 in ln V), and the shape and atoms relaxed, the pressure changes by +1.85 and −1.66 GPa, which is a bulk modulus of 87.9 GPa. Each 1% of volume changes a by 0.09%, b by 0.39% and c by 0.53%.", "The r²SCAN gap changes by −64 meV when squeezed and by +60 meV when stretched, so dE/d ln V is 3.11 eV and dE/dP is −35.3 meV per GPa.", "The least direct gap changes by −19 meV when squeezed and by +19 meV when stretched, so its dE/d ln V is 0.95 eV and its dE/dP is −10.8 meV per GPa.", "A small strain leads to a lower energy, so the structure may be unstable, and these results are for it with its symmetry kept.", "A slope of under 1 eV in the volume is within the method's error, so even its sign is unsure."]}, "run_times": {"this_property": ["r²SCAN relaxation in a fixed cell, 6 runs (22 atoms, 160 k-points): from 31 s (5 steps) to 59 s (9 steps) on 16 vCPUs (AMD EPYC), summing to 4.4 min.", "r²SCAN single point with band energies, 3 runs (22 atoms, 40 k-points, bands at 35 k-points): 10 to 12 s each on 16 vCPUs (AMD EPYC), summing to 33 s.", "Together these used 79 vCPU-minutes."]}}